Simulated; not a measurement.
{"formula": "Sc6Au5Ga", "space_group": "Cmmm", "property": "optical response and colour of a metal", "method": {"name": "r²SCAN", "program": "dft", "known_error": "In our tests on 21 metals, its reflectance near 633 nm missed the measured one by 4 percentage points in the median, but by 19 to 28 in copper, TiN and AuAl₂, and in an earlier test by 38 in VN."}, "notes": ["The spectrum is that of independent particles, without local fields or spin–orbit coupling. The free electrons' damping isn't calculated, but taken as 0.1 eV. The transitions between bands are smeared by 0.1 eV, and their lifetimes, which would smooth peaks and dips, are left out.", "A reflectance is a flat surface's at normal incidence, and the colour is that of its mirror reflection in daylight. They and ε are means over polarisations. The film is free-standing and has that mean ε, and the sunlight is AM1.5G. The sphere is far smaller than the wavelength, and a value for a range is a mean over photon energy.", "r²SCAN puts the filled d bands of Au too high, so any transitions from them begin too low, in a true metal by some tenths of an eV.", "The lowest plasmon is taken as the first energy at which ε₁ rises through zero with an ε₂ under 2, or under 5 if that zero is sharp. The strongest peak of energy loss can lie far higher. Over 8 eV ε₁ often grazes zero, so the plasmon can be many eV wide, and another zero could have counted. Its energy hasn't been tested against measurement."], "structure": {"cell": {"a": 4.75, "b": 14.376, "c": 6.792}, "sites": [["Sc", "4k", 0, 0, 0.2431], ["Sc", "8n", 0, 0.3327, 0.2529], ["Au", "2b", 0.5, 0, 0], ["Au", "4i", 0, 0.1725, 0], ["Au", "4j", 0, 0.1527, 0.5], ["Ga", "2c", 0.5, 0, 0.5]], "relaxed_in": "r²SCAN", "starting_structure": "a calculated one from the Alexandria database"}, "values": {"unscreened_plasma_energy_of_free_electrons_eV": 3.44, "least_unscreened_plasma_energy_over_polarisations_eV": 2.99, "polarisation_of_plasmon_and_onset": "along c", "lowest_plasmon_eV": 12.39, "interband_onset_eV": null, "reflectance_percent": {"450 nm": 36, "550 nm": 37, "633 nm": 46, "650 nm": 47}, "permittivity_at_633_nm": {"ε1": -1.7, "ε2": 9.6}, "interband_ε2": {"0.5 eV": 89, "0.75 eV": 43, "1 eV": 18, "1.25 eV": 13, "1.5 eV": 11, "2 eV": 9.2, "3 eV": 9.4, "5 eV": 8.2}, "plasmonic_quality_−ε1/ε2_at_633_nm": 0.17, "colour_CIELAB": {"L*": 68, "a*": 7, "b*": 3, "C*": 7}, "sunlight_absorbed_by_an_opaque_piece_percent": 44, "daylight_through_a_10_nm_film_percent": 45, "width_of_hyperbolic_range_eV": 0.0, "absorption_of_a_small_sphere_in_water_um2_per_um3": {"400 to 700 nm": 22, "700 to 1350 nm": 9.1}, "mean_interband_ε2_from_800_to_2500_nm": 29}, "ground_state": {"method": "r²SCAN", "program": "dft", "energy_above_hull_meV_per_atom": 4, "magnetic_order": "none"}, "notes_on_the_results": {"notes": ["The free electrons' plasma energy is 3.44 eV (3.5 along a, 3.0 along b and 3.8 along c). The plasmon is given for light polarised along c, where the crystal conducts best. That polarisation's ε₁ first rises through zero at 2.11 eV, but with an ε₂ of 8.8 that is too damped to count as a plasmon. The lowest zero that is sharp, or has little loss, is the plasmon at 12.39 eV.", "Up to 8 eV, the mean ε₂ of the transitions between bands has a local peak of 12 at 5.7 eV. For light polarised along c, the ε₂ of the transitions between bands is already over 1 at 0.3 eV, the lowest energy that is looked at, so no onset is given. A clear window, in which it stays under 1 just above the plasmon, is looked for only where the plasmon lies under 5 eV.", "At 633 nm, depending on the polarisation, it reflects 47% along a, 46% along b and 44% along c, a contrast of 3 points.", "The absorption of a small sphere of it in water has no strong, clear peak between 0.5 and 5 eV, but rises to 45 μm² per μm³ by 5 eV. The sphere's plasmon needs ε₁ near −3.5 and a small ε₂.", "From 5.68 eV to 5.77 eV, ε₁ is negative for one polarisation and positive for another, and that is the widest of several such stretches. But to count as hyperbolic it has to be larger in size than ε₂ in both, and no such range is 0.05 eV wide. Within that stretch it comes nearest at 5.73 eV, where ε is −0.95 + 12i along a, −0.56 + 11i along b and 0.94 + 12i along c."]}, "run_times": {"this_property": ["r²SCAN single point with independent-particle optics (12 atoms, 270 k-points, 135-point k-mesh for the optics, 186 bands, k·p interpolation between the k-points): 3.1 min on 4 vCPUs (Intel Xeon)."]}}